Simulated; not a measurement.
{"formula": "Ti2Pd3Cu4", "space_group": "C2/m", "property": "electric field gradients and quadrupole couplings", "method": {"name": "r²SCAN", "program": "our DFT code", "known_error": "In our tests on 74 crystals, 83 quadrupole couplings of various elements lay typically 10% from the measured ones, and within 25% four times in five, though small ones can be far off."}, "notes": ["The gradients are for atoms at rest. Vzz is the tensor's principal value of largest size. A coupling is the size of eQVzz/h, for the isotope's tabulated quadrupole moment Q (Stone, IAEA, INDC(NDS)-0833, 2021). A site's number counts its element's sites in the structure's order."], "caution": "Some of these results are doubtful; see the notes after them.", "structure": {"cell": {"a": 8.702, "b": 3.696, "c": 8.151, "beta": 111.77}, "sites": [["Ti", "4i", 0.3326, 0, 0.7728], ["Pd", "2a", 0, 0, 0], ["Pd", "4i", 0.3304, 0, 0.4336], ["Cu", "4i", 0.0063, 0, 0.6738], ["Cu", "4i", 0.3327, 0, 0.1063]], "relaxed_in": "r²SCAN", "starting_structure": "a calculated one from the Alexandria database"}, "values": {"sites": {"Ti": {"Vzz_1e21_V_per_m2": 1.77, "asymmetry": 0.01, "isotope": "49Ti", "quadrupole_coupling_size_MHz": 10.6, "highest_NQR_line_MHz": 2.27}, "Pd1": {"Vzz_1e21_V_per_m2": -11.2, "asymmetry": 0.64, "isotope": "105Pd", "quadrupole_coupling_size_MHz": 179, "highest_NQR_line_MHz": 50.2}, "Pd2": {"Vzz_1e21_V_per_m2": -7.82, "asymmetry": 0.27, "isotope": "105Pd", "quadrupole_coupling_size_MHz": 125, "highest_NQR_line_MHz": 36.9}, "Cu1": {"Vzz_1e21_V_per_m2": 1.07, "asymmetry": 0.93, "Vzz_axis": "along its bonds to Pd and Ti", "isotope": "63Cu", "quadrupole_coupling_size_MHz": 5.7, "highest_NQR_line_MHz": 3.23}, "Cu2": {"Vzz_1e21_V_per_m2": -1.81, "asymmetry": 0.07, "Vzz_axis": "at 79° to its shortest bond (to Cu)", "isotope": "63Cu", "quadrupole_coupling_size_MHz": 9.63, "highest_NQR_line_MHz": 4.82}}}, "ground_state": {"method": "r²SCAN", "program": "our DFT code", "energy_above_hull_meV_per_atom": 40, "magnetic_order": "none"}, "notes_on_the_results": {"notes": ["By Löwdin's projections, Cu1's d orbitals hold 9.72 electrons, and dxy + dx²−y² − (dxz + dyz)/2 − dz² is +0.03, with z along the axis of Vzz; Cu2's d orbitals hold 9.71 electrons, and dxy + dx²−y² − (dxz + dyz)/2 − dz² is 0.00, with z along the axis of Vzz. These counts move charge from anions to cations, so they compare only between sites with like neighbours, and to about 0.03 electron. A positive imbalance makes Vzz more positive, but uneven p orbitals, which aren't counted, often outweigh it.", "The gradient at Pd1 and Pd2 is what is left of large parts that cancel. In our repeats of gradients over 0.3 × 10²¹ V/m² that passed our other checks, our DFT code's and VASP's sizes differed by over a quarter at 3 of 36 sites of Pd and 12 of 55 of Pt.", "At Ti, Pd1 and Pd2, a coarser mesh of k-points may change the gradient by up to a quarter, or by 0.04 × 10²¹ V/m² where it is small.", "Where the asymmetry is near 1, Vzz's sign and axis say little."]}, "run_times": {"this_property": ["Our DFT code, r²SCAN single point with electric field gradients, 2 runs (9 atoms): 29 s (1,701 k-points) and 60 s (3,456 k-points) on 16 vCPUs (AMD EPYC).", "Our DFT code, r²SCAN single point (9 atoms, 800 k-points): 24 s on 16 vCPUs (AMD EPYC).", "Together these used 30 vCPU-minutes."]}}